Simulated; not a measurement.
{"formula": "NaPbMnCl6", "space_group": "C2", "property": "Bader charges", "method": {"name": "r²SCAN+U+rVV10 (U = 1.7 eV on Mn), with Bader's analysis of the density", "program": "our DFT code", "known_error": "In our tests on over 100 crystals, our DFT code's and VASP's mean charges of an element differed by 0.01 e in the median, and by about 0.3 e at most, in perchlorates, where our DFT code's match a calculation with all the electrons."}, "notes": ["Sites are numbered by element in the order of the structure's list, and are given only where an element's atoms differ by 0.05 e or more.", "A Bader charge is not an oxidation state: in a salt it's usually smaller, and in an alloy it also counts how the atoms share the space.", "Our own script averages the atoms' charges, and gives any maximum of the density on a bond between two like atoms of a non-metal or metalloid to those atoms.", "The values leave out spin–orbit coupling.", "The remaining notes are on the crystal's structure and ground state.", "In our tests on five chlorides and bromides, the gap in r²SCAN with a U was up to 1.5 eV too narrow.", "r²SCAN+U+rVV10 can choose the wrong magnetic order, or give one to a crystal that really has none."], "caution": "The crystal's structure or ground state is in some doubt; see the notes after the results.", "values": {"mean_charges_e": {"Na": 0.88, "Pb": 1.38, "Mn": 1.61, "Cl": -0.64}, "charges_of_unlike_sites_e": {"Cl1": -0.62, "Cl2": -0.62, "Cl3": -0.69}, "mean_basin_volumes_Å3": {"Na": 8.6, "Pb": 24.8, "Mn": 9.7, "Cl": 31.3}}, "structure": {"cell": {"a": 6.725, "b": 11.396, "c": 6.081, "beta": 91.11}, "sites": [["Na", "2a", 0, 0, 0], ["Pb", "2b", 0, 0.3182, 0.5], ["Mn", "2a", 0, 0.6621, 0], ["Cl", "4c", 0.14, 0.809, 0.2234], ["Cl", "4c", 0.1498, 0.5201, 0.218], ["Cl", "4c", 0.1905, 0.1565, 0.2532]], "relaxed_in": "r²SCAN+U+rVV10 (U = 1.7 eV on Mn)", "starting_structure": "a calculated one from the Alexandria database"}, "ground_state": {"method": "r²SCAN+U+rVV10", "program": "our DFT code", "energy_above_hull_meV_per_atom": 45, "magnetic_order": "ferromagnetic"}, "notes_on_the_results": {"notes": ["The remaining notes are on the crystal's structure and ground state.", "The crystal's relaxation began in space group P312 with 9 atoms in the primitive cell, and didn't keep that symmetry."]}, "run_times": {"this_property": ["Our DFT code, r²SCAN+U+rVV10 single point with Bader charges (9 atoms, 192 k-points, spin-polarised): 42 s on 16 vCPUs (AMD EPYC)."]}}